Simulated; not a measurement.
{"reaction": "MoF5(hmds) → MoF5 + hmds", "what": "Loss of hmds from (bis(trimethylsilyl)amido)pentafluoromolybdenum as a radical, in the gas", "ligands": {"hmds": "bis(trimethylsilyl)amido"}, "about": "Each species is calculated as one uncharged molecule in vacuum, in its lowest form found, whatever its form in a real solid, liquid or vapour. Molecules are chosen to fill series, and some have never been made.", "series": ["Loss of X from MoF5X as a radical, in the gas"], "method": {"program": "The DFT code, in Gaussian basis sets, with all electrons and scalar relativity (X2C).", "structures": "Shapes, conformers and spins were searched with the learned potential OrbMol-v2. The lowest few of each spin were then relaxed in PBE0-D3(BJ), which also gave the harmonic vibrations. That used x2c-TZVPPall on C and H, and the energies' basis on other atoms.", "energies": "Single points on those structures, each with a search for lower electronic states, in x2c-TZVPPall (quadruple zeta from K on) with added diffuse functions, and with no counterpoise correction. Open shells are unrestricted, and so is a singlet where that lowers it. Each species has the spin that is lowest in ωB97M-V, which is the main method. ωB97M(2) is a double hybrid. Its second-order term can fail badly for a partly filled d shell, above all in the first row.", "CCSD(T)": "On restricted Hartree–Fock orbitals, in x2c-TZVPPall, plus MP2's change on going to x2c-QZVPPall with added diffuse functions. Hf to Hg instead have cc-pwCVTZ-PP and cc-pwCVQZ-PP, with core potentials. The valence is correlated, with any shells just under it, and the rest is frozen. It isn't extrapolated to a complete basis.", "thermal_terms": "An ideal gas at 1 bar, of rigid rotors with PBE0-D3(BJ)'s unscaled harmonic vibrations. The entropy of modes under about 100 cm⁻¹ is damped by Grimme's formula. Only one conformer counts, so entropies and free energies of floppy molecules are rough. All the methods share these terms, and the spin–orbit shift.", "charges_and_bond_orders": "Intrinsic charges and spin populations come from the DFT code's own form of intrinsic atomic orbitals, and bond orders are Wiberg–Mayer indices in similar orbitals.", "spin_orbit_coupling": "Its shift is that of self-consistent two-component PBE0, in a triple-zeta basis with spin–orbit core potentials on heavy atoms. A light degenerate radical has its first-order lowering instead, and a free F, Cl or Br atom has its hydride's shift plus that lowering (an atom's from the DFT code's built-in PBE atom)."}, "check_against_measurements": "This reaction counts as unchecked, as the check had too few cases like it. On 30 measured transition metals' bond enthalpies (nearly all to F, Cl or methyl, and none of them to Zr or Hf), ωB97M-V is off by a mean of 18 kJ/mol (4.8%), and passes the marks that were set beforehand.", "check_of_the_search": "Of 139 random reactions that were searched again, with 2.5 times the effort and other random starts, 0 of 263 species and 2 of 32 saddles came out over 4 kJ/mol lower. The largest fall in a barrier was 41 kJ/mol (13%). The reaction enthalpies moved by a mean of 0.1 kJ/mol (0.04%). That leaves out 1 whose repeat hadn't ended.", "doubts": ["Some of these results are doubtful; see the notes after them."], "products_less_reactants": {"enthalpy_at_298_K_kJ_per_mol": {"ωB97M-V": 226.1, "PBE0-D3(BJ)": 230.4, "r²SCAN-D4": 261.1, "ωB97M(2)": 262.1, "CCSD(T)": 261.9}, "agreement": "The 5 values agree on its sign. They span 36 kJ/mol, or 16% of ωB97M-V's.", "its_parts_kJ_per_mol": {"ωB97M-V electronic energy": 237.9, "spin–orbit shift": -1.2, "PBE0-D3(BJ) zero-point energy": -14.4, "heating to 298 K": 3.8}, "PBE0-D3(BJ)_entropy_at_298_K_J_per_mol_K": 241, "ωB97M-V_Gibbs_energy_at_1_bar_kJ_per_mol": {"298 K": 154, "500 K": 106, "700 K": 59}, "D3(BJ)_dispersion's_part_of_PBE0's_value_kJ_per_mol": 31.3}, "the_broken_bond_in_PBE0-D3(BJ)": {"ligand": "hmds", "distances_Å": {"Mo–N": 1.88}, "bond_order": 1.24, "relaxed_force_constant_N_per_m": 363, "ligand's_intrinsic_charge_e": 0.07, "ligand's_Bader_charge_e": -0.08, "electronic_energy_to_part_the_unrelaxed_fragments_kJ_per_mol": 397, "their_relaxation_afterwards_kJ_per_mol": {"the rest": -123, "the ligand": -31}}, "ceilings_on_the_rate": {"method": "A rough ceiling, as no path was searched: the equilibrium constant, times the rate at which the two products would rejoin if every collision of hard spheres 5 Å across did so, and at most kT/h. A barrier to rejoining, a change of spin or the need to line up makes the real rate lower, perhaps by powers of ten. It's the forward rate alone, in the high-pressure limit, so a small molecule at a reactor's pressure can be far slower, and a surface far faster. The rates aren't checked against measurements, and an error of 10 kJ/mol changes one 8-fold at 300 °C. The methods share their entropies, whose error can be tenfold too, and isn't in the spread.", "200 °C": {"log10_of_the_rate_per_s": {"ωB97M-V": -2.8, "PBE0-D3(BJ)": -3.3, "r²SCAN-D4": -6.7, "ωB97M(2)": -6.8, "CCSD(T)": -6.8}, "spread_across_methods_in_powers_of_ten": 4.0, "in_ωB97M-V": {"set_by": "the products' parting", "ΔH_kJ_per_mol": 224, "log10_of_the_prefactor_of_exp(−ΔH/RT)_per_s": 22.0}}, "300 °C": {"log10_of_the_rate_per_s": {"ωB97M-V": 1.5, "PBE0-D3(BJ)": 1.1, "r²SCAN-D4": -1.7, "ωB97M(2)": -1.8, "CCSD(T)": -1.8}, "spread_across_methods_in_powers_of_ten": 3.3, "in_ωB97M-V": {"set_by": "the products' parting", "ΔH_kJ_per_mol": 223, "log10_of_the_prefactor_of_exp(−ΔH/RT)_per_s": 21.8}}, "400 °C": {"log10_of_the_rate_per_s": {"ωB97M-V": 4.5, "PBE0-D3(BJ)": 4.1, "r²SCAN-D4": 1.7, "ωB97M(2)": 1.7, "CCSD(T)": 1.7}, "spread_across_methods_in_powers_of_ten": 2.8, "in_ωB97M-V": {"set_by": "the products' parting", "ΔH_kJ_per_mol": 222, "log10_of_the_prefactor_of_exp(−ΔH/RT)_per_s": 21.7}}}, "species": [{"species": "MoF5(hmds)", "name": "(bis(trimethylsilyl)amido)pentafluoromolybdenum", "formula": "C6H18F5MoNSi2", "spin": "singlet", "starts_relaxed": {"by the learned potential": 32, "by DFT, until clearly higher": 1}, "in_PBE0-D3(BJ)": {"bonds_to_the_centre": [{"ligand": "F", "count": 1, "distances_Å": {"Mo–F": 1.873}, "bond_order": 0.68, "relaxed_force_constant_N_per_m": 374, "ligand's_intrinsic_charge_e": -0.47}, {"ligand": "F", "count": 4, "distances_Å": {"Mo–F": 1.846}, "bond_order": 0.75, "relaxed_force_constant_N_per_m": 371, "ligand's_intrinsic_charge_e": -0.45}, {"ligand": "hmds", "count": 1, "distances_Å": {"Mo–N": 1.88}, "bond_order": 1.24, "relaxed_force_constant_N_per_m": 363, "ligand's_intrinsic_charge_e": 0.07}], "angles_degrees": {"F–Mo–F": [86, 88, 89, 90, 172, 176], "F–Mo–N": [92, 94, 180]}, "centre's_charge_e": {"intrinsic": 2.19, "Bader": 3.12}, "dipole_moment_D": 6.83, "highest_filled_level_eV": -8.42, "orbital_gap_eV": 4.2, "zero_point_energy_kJ_per_mol": 635.7, "entropy_at_298_K_J_per_mol_K": 651, "strongest_harmonic_infrared_bands_[cm⁻¹,km/mol]": [[675, 578], [689, 272], [847, 249], [878, 334], [904, 325]], "atoms_Å": "Mo 0.000 0.000 0.000; F -0.563 -1.653 0.678; F -1.724 0.269 -0.605; F 0.380 -0.919 -1.552; F 1.685 -0.383 0.652; F -0.465 0.683 1.648; C 1.888 2.332 2.015; Si 1.811 2.674 0.188; C 1.358 4.484 0.060; C 3.441 2.254 -0.609; N 0.569 1.658 -0.679; Si -0.091 2.334 -2.239; C 1.280 3.168 -3.201; C -1.465 3.488 -1.740; C -0.746 1.023 -3.384; H 0.942 2.542 2.512; H 2.640 3.016 2.420; H 2.189 1.314 2.256; H 0.449 4.682 0.630; H 1.229 4.882 -0.944; H 2.167 5.045 0.538; H 3.488 2.526 -1.662; H 4.242 2.782 -0.083; H 3.629 1.183 -0.518; H 1.822 3.958 -2.686; H 1.999 2.422 -3.545; H 0.818 3.606 -4.090; H -1.950 3.875 -2.640; H -1.123 4.333 -1.146; H -2.214 2.939 -1.166; H -1.082 1.548 -4.284; H -1.591 0.470 -2.978; H 0.024 0.312 -3.680"}}, {"species": "MoF5", "name": "molybdenum pentafluoride", "formula": "F5Mo", "spin": "doublet", "⟨S²⟩_in_ωB97M-V": 0.752, "starts_relaxed": {"by the learned potential": 16, "by DFT, until clearly higher": 6}, "in_PBE0-D3(BJ)": {"bonds_to_the_centre": [{"ligand": "F", "count": 2, "distances_Å": {"Mo–F": 1.809}, "bond_order": 0.88, "relaxed_force_constant_N_per_m": 308, "ligand's_intrinsic_charge_e": -0.41}, {"ligand": "F", "count": 2, "distances_Å": {"Mo–F": 1.863}, "bond_order": 0.75, "relaxed_force_constant_N_per_m": 431, "ligand's_intrinsic_charge_e": -0.48}, {"ligand": "F", "count": 1, "distances_Å": {"Mo–F": 1.789}, "bond_order": 0.9, "relaxed_force_constant_N_per_m": 513, "ligand's_intrinsic_charge_e": -0.38}], "angles_degrees": {"F–Mo–F": [89, 90, 91, 111, 124, 178]}, "centre's_charge_e": {"intrinsic": 2.16, "Bader": 2.9}, "centre's_intrinsic_spin_population": 0.84, "dipole_moment_D": 0.72, "highest_filled_level_eV": -8.03, "orbital_gap_eV": 3.21, "zero_point_energy_kJ_per_mol": 29.0, "entropy_at_298_K_J_per_mol_K": 363, "strongest_harmonic_infrared_bands_[cm⁻¹,km/mol]": [[218, 48], [236, 8], [660, 242], [703, 349], [776, 226]], "atoms_Å": "Mo 0.000 0.000 0.000; F -1.335 -0.711 -0.993; F 1.244 -0.888 -1.066; F 0.786 1.570 -0.342; F -1.269 0.837 1.077; F 0.437 -1.081 1.383"}}, {"species": "hmds", "name": "bis(trimethylsilyl)aminyl radical", "formula": "C6H18NSi2", "smiles": "C[Si](C)(C)[N][Si](C)(C)C", "spin": "doublet", "⟨S²⟩_in_ωB97M-V": 0.754}], "notes_on_the_results": {"doubts": ["ωB97M-V's reaction energy is 36 kJ/mol below CCSD(T)'s 274 (both electronic), so the main value is unsure."]}, "run_times": ["search over shapes, conformers and spins, with the learned potential OrbMol-v2, 3 runs (6 to 33 atoms): 18 to 155 s each on 4 vCPUs (Intel Xeon).", "PBE0-D3(BJ) relaxations and vibrations, in the DFT code (33 atoms): 464 s on 16 vCPUs (AMD EPYC).", "single points in four functionals, with PBE0's charges and bond orders, in the DFT code (33 atoms): 264 s on 16 vCPUs (AMD EPYC).", "PBE0-D3(BJ) relaxations and vibrations, in the DFT code (6 atoms): 1,062 s on 4 vCPUs (AMD EPYC).", "single points in four functionals, with PBE0's charges and bond orders, in the DFT code (6 atoms): 83 s on 4 vCPUs (AMD EPYC).", "PBE0-D3(BJ) relaxations and vibrations, in the DFT code (27 atoms): 251 s on 8 vCPUs (AMD EPYC).", "single points in four functionals, with PBE0's charges and bond orders, in the DFT code (27 atoms): 218 s on 8 vCPUs (AMD EPYC).", "PBE0 single points without and with spin–orbit coupling, in the DFT code (33 atoms): 30 s on 16 vCPUs (AMD EPYC).", "CCSD(T) in a triple-zeta basis, and MP2 in a quadruple-zeta one, in the DFT code, 2 runs (27 to 33 atoms): 80 to 98 s each on one H200.", "PBE0 single points without and with spin–orbit coupling, in the DFT code (6 atoms): 39 s on 4 vCPUs (AMD EPYC).", "CCSD(T) in a triple-zeta basis, and MP2 in a quadruple-zeta one, in the DFT code (6 atoms): 428 s on 8 vCPUs (AMD EPYC).", "PBE0 single points without and with spin–orbit coupling, in the DFT code (27 atoms): 136 s on 8 vCPUs (AMD EPYC).", "PBE0-D3(BJ) single points of the two unrelaxed fragments, in the DFT code (27 atoms): 19 s on 8 vCPUs (AMD EPYC)."]}